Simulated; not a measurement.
{"formula": "CaLa2SnO6", "space_group": "R-3", "property": "refractive index and optical absorption", "method": {"name": "r²SCAN by independent particles, moved to HSE06's gap, without excitons, local fields, phonons or spin–orbit coupling", "program": "our DFT code", "known_error": "In our tests on 54 crystals with direct gaps over 1.2 eV, it missed the refractive index measured below the gap by 3% on average, while Abbe numbers were about a quarter too high, and absorption near the edge was often only half the measured."}, "notes": ["r²SCAN misplaces the f levels of La, so the transitions from or to them are unreliable.", "Coordinates of k are in the reciprocal axes of the conventional cell.", "The remaining notes are on the crystal's structure and ground state.", "The gap in r²SCAN is typically 20 to 30% too narrow, by our tests."], "structure": {"cell": {"a": 5.954, "c": 14.149}, "sites": [["Ca", "3a", 0, 0, 0], ["La", "6c", 0, 0, 0.2634], ["Sn", "3b", 0, 0, 0.5], ["O", "18f", 0.0324, 0.4108, 0.2522]], "relaxed_in": "r²SCAN", "starting_structure": "a calculated one from the Materials Project"}, "values": {"refractive_index_at_long_wavelengths": 1.97, "electronic_permittivity": 3.89, "refractive_index_at_589_nm": 2.01, "refractive_index_at_589_nm_by_polarisation": {"across c": 2.03, "along c": 1.96}, "birefringence_at_long_wavelengths": 0.068, "birefringence_at_589_nm": 0.071, "abbe_number": 41, "onset_of_direct_absorption_at_1_per_μm_eV": 6.13, "onset_above_band_gap_eV": 0.34, "onset_of_direct_absorption_at_10_per_μm_eV": 6.3, "direct_absorption_at_589_nm_per_μm": 0, "efficiency_of_an_ideal_solar_cell_0.5_μm_thick_by_direct_absorption_percent": 0.0}, "ground_state": {"method": "r²SCAN", "program": "our DFT code", "energy_above_hull_meV_per_atom": 32, "magnetic_order": "none"}, "repeats": [{"of": "an absorption spectrum", "report": ["Optical spectrum by independent particles, in VASP with r²SCAN, on the structure that r²SCAN relaxed in our DFT code, without excitons, local fields, phonons or spin–orbit coupling. It takes from our DFT code what the highest bands add to ε₁. VASP's own direct gap at our DFT code's k-point is 5.11 eV, against 5.11 in our DFT code. VASP's spectrum is moved to the first run's gaps in HSE06, which weren't repeated here.", "It gives: Kane energy of the transition across the least direct gap, 0.26 eV; photon energy at which absorption reaches 1 per μm, 6.16 eV; height of the onset of absorption above the band gap, 0.37 eV; absorption coefficient at 589 nm, 0.00 per μm; spread of the onset of absorption between polarisations, 0.03 eV; refractive index at 589 nm, 2.01; birefringence at 589 nm, 0.071; electronic permittivity by independent particles, 3.89; Abbe number, 40.8; long-wave birefringence by independent particles, 0.067; limiting solar efficiency of a film 500 nm thick, 0.0%."]}], "notes_on_the_results": {"notes": ["Every transition is moved up by 1.00 eV, which makes the least direct gap 6.11 eV, as in HSE06. The band gap in HSE06 is 5.79 eV, and without phonons nothing is absorbed between the two.", "The transition across r²SCAN's least direct gap, at the zone-boundary point k = (0.5, 0, 0.5), is weak: its Kane energy 2|p|²/m is 0.26 eV, as a mean over polarisations (0.36 across c and 0.06 along c). That is summed over the 2 transitions within about 0.03 eV of the lowest. The first transition at that point whose mean Kane energy is 1 eV or more lies 0.93 eV higher.", "Up to 13 eV, the mean ε₂, smoothed, has peaks of 6.6 at 8.4 eV and 4.4 at 10.6 eV.", "The onsets share the error of HSE06's gap. In our tests on crystals other than halides to which it gave 4 to 6 eV, HSE06 missed 14 measured band gaps by 0.4 eV on average, nearly always too narrow, and 28 edges of absorption by as much, either way.", "The remaining notes are on the crystal's structure and ground state.", "The crystal lies 32 meV per atom above another structure of this formula, one from our own calculations in space group P2_1/c."]}, "run_times": {"this_property": ["Our DFT code, HSE06 single point with band energies (10 atoms, 50 k-points, bands at 2 k-points): 8 s on 16 vCPUs (AMD EPYC).", "Our DFT code, r²SCAN single point with independent-particle optics, 2 runs (10 atoms, 5×5×5 k-mesh): 11 s (1 k-point for the optics, 49 empty bands) and 2.0 min (61 empty bands) on 4 vCPUs (AMD EPYC).", "Together these used 11 vCPU-minutes."]}}